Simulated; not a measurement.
{"formula": "Sc2Pd2Zn", "space_group": "Immm", "property": "Bader charges", "method": {"name": "r²SCAN, with Bader's analysis of the density", "program": "our DFT code", "known_error": "In our tests on over 100 crystals, our DFT code's and VASP's mean charges of an element differed by 0.01 e in the median, and by about 0.3 e at most, in perchlorates, where our DFT code's match a calculation with all the electrons."}, "notes": ["A Bader charge is not an oxidation state: in a salt it's usually smaller, and in an alloy it also counts how the atoms share the space.", "Our own script averages the atoms' charges, and gives any maximum of the density on a bond between two like atoms of a non-metal or metalloid to those atoms.", "Electrons between the atoms, as in an electride, count as an atom's unless the density has a maximum there."], "structure": {"cell": {"a": 4.249, "b": 5.532, "c": 7.647}, "sites": [["Sc", "4i", 0, 0, 0.2988], ["Pd", "4g", 0, 0.2637, 0], ["Zn", "2b", 0, 0.5, 0.5]], "relaxed_in": "r²SCAN", "starting_structure": "a calculated one from the Alexandria database"}, "values": {"mean_charges_e": {"Sc": 1.58, "Pd": -1.48, "Zn": -0.2}, "mean_basin_volumes_Å3": {"Sc": 11.8, "Pd": 24.4, "Zn": 17.5}}, "ground_state": {"method": "r²SCAN", "program": "our DFT code", "energy_above_hull_meV_per_atom": 49, "magnetic_order": "none"}, "run_times": {"this_property": ["Our DFT code, r²SCAN single point with Bader charges (5 atoms, 1,152 k-points): 21 s on 4 vCPUs (AMD EPYC)."]}}